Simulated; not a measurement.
{"property": "core-level binding energies and their shifts (XPS)", "surface": "Si(100)-(2×1), with one NH₂ and one H on each dimer, and every NH₂ on the same side of the row", "species": "XeF2 (xenon difluoride), after a reaction on the surface. It is split into Xe (with no bond to the surface) and 2 × F (bonded to the surface's Si). Within the adsorbate 2 Xe–F bonds opened. Within the slab 1 Si–Si bond opened.", "structure_from": "r²SCAN+rVV10 in our DFT code relaxed it, after a search with a learned potential. That search was for the whole adsorbate and met this product on the way, so other products may lie lower, and the barrier to it wasn't calculated. In that functional it lies at -6.95 eV from the clean slab and the free adsorbate.", "series": ["Core levels of the products of the adsorption of fluorinating gases on Si(100)-(2×1), with one NH₂ and one H on each dimer, and every NH₂ on the same side of the row, changing the gas", "Core levels of the products of the adsorption of XeF2 on Si(100), changing how the surface is ended"], "slab": "The slab was cut from the bulk crystal, with 7 atomic layers and an H-capped back. The lowest 2 layers and their H are held. The top's arrangement is the lowest in DFT of several that annealing with the learned potential PET-MAD-S proposed. Here its cell has 56 Si, 28 H, 4 N, Xe and 2 F in all, on 1.18 nm², which makes 0.85 of the added species per nm².", "definition": "A binding energy is the energy that takes one electron out of that atom's core shell, with the other electrons relaxed and the nuclei held, as in the main line of an X-ray photoelectron spectrum (XPS). It counts from the clean face's vacuum level, with the substrate's own lines held where they are on the clean face, as spectra are aligned in practice. A measured spectrum counts from the sample's Fermi level, and so lies several eV lower, so it's the distances between the lines here, the substrate's included, that compare with one. A shift is this line less the other, so that a positive one is a higher binding energy. Its initial-state part is the change in the depth of the shell's Kohn–Sham level without a hole, and its final-state part is the rest, which is negative where the hole is better screened. Satellites, multiplets and vibrations are left out.", "method": "Plane-wave PAW DFT in VASP 6.6.1, in r²SCAN, HSE06 and PBEsol, all on that one structure, with a cutoff of 450 eV, real-space projectors, Gaussian smearing of 0.05 eV, a shifted 2×2 mesh, and the Coulomb kernel cut off across the vacuum. The PAW files are Si_GW, H, N_GW, Xe_GW and F. Each energy is the difference of two self-consistent total energies, with and without the hole (ΔSCF). The hole is spherical and has no spin, and the rest of the core is frozen. The runs have no spin. The electron leaves the slab. Our own classical correction turns the thin slab, with a hole in every cell, into a thick solid with one hole. It treats the hole as a charge in a layered dielectric (after Komsa and Pasquarello, Phys. Rev. Lett. 110, 095505, 2013), whose permittivity is the slab's own answer to a field in r²SCAN. With a hole the bands' fillings are held, with few or no empty bands, so VASP's warnings of too few bands and of their order are expected. The energy is minimised until a step gains under 3 meV, or for at most 16 steps (twice, if those still gain over 30), in PBEsol from the ground state's orbitals, and then in each other functional from the last one's. That aims at the state which grows out of the ground state, though where the hole pulls an empty level down, electrons can drift into it. HSE06 took one point of that mesh, plus r²SCAN's change from there to the whole mesh. Charges are Bader's, from critic2, and count the hole's own. They're only a rough guide to a shift, since a hole makes its atom's basin swell, and the border between two atoms of one element moves easily. So a species' gain of Bader electrons overstates what the hole draws from the slab, most of all where its atom is bonded to the surface. A bond here is a distance within about 0.4 Å of the sum of two covalent radii.", "scale": "The calculation gives only differences, so each functional is made to match one measured line of each element, which no shift depends on: F 1s at 694.31 eV in HF gas (as given by Beach, 1985); Xe 3d5/2 at 676.7 eV in Xe gas (as given by Schippers et al., 2014); Si 2p3/2 at 107.1 eV in SiH4 gas (our estimate from the 107.3 eV that Ozaki et al., 2016 give for Si 2p, which we take for the doublet's centre).", "known_errors": "Our lab check was on bare and ended faces of Si, Ge, diamond and SiC, small organic molecules on Si and Ge, and bare III–V faces. r²SCAN missed 31 measured shifts between two lines of one element in one sample by 0.12 eV on average, or 25% of their mean size (HSE06 by 0.12 eV and PBEsol by 0.14 eV), and by 0.6 at most, and had the right sign in 24 of the 25 of 0.2 eV or more. It missed 6 distances between lines of unlike elements by 0.17 eV on average, or 0.06% (HSE06 by 0.16 eV and PBEsol by 0.24 eV), and by 0.3 at most. In a change of those from one species or surface to another it missed by 0.23 eV, or 25% of the changes' mean size. That met our own marks. It had no case like this one, with such a species on this sort of substrate, so these values' errors may be larger. On the molecules by which we chose the PAW files, r²SCAN's shifts differed on average from those of all-electron PySCF, whose whole core relaxes, by 0.03 eV for F (3%; 8 molecules; 0.01 eV in the final-state part alone), 0.04 eV for Xe (1%; 2 molecules; 0.05 eV in the final-state part alone) and 0.18 eV for Si (7%; 6 molecules; 0.11 eV in the final-state part alone). In tests on a few insulators and semiconductors, a line moved by 0.03 eV on average and 0.16 at most with the holes twice as far apart, at the same coverage (21 holes, in PBEsol); by 0.03 eV on average and 0.10 at most with a thicker slab (9 holes, in PBEsol); by 0.01 eV on average and 0.08 at most with a finer k-mesh (15 holes, in PBEsol); by 0.03 eV on average and 0.13 at most with a cutoff of 600 eV and exact projectors (9 holes, in r²SCAN). No shift of a surface species from a free molecule was checked against measurements, and such a one also has the error of the face's vacuum level. The lines are for this coverage, and include the field of the species in the other cells. In three PBEsol tests outside metals, a quarter of the coverage moved a line by 0.14 to 0.37 eV, or 14 to 27% of the species' change to the vacuum level. A line also depends on its structure: bonds 0.02 Å shorter moved one molecule's Hf 4f by 0.22 eV.", "substrate": {"about": "Its own lines are of a hole on one atom near the clean slab's middle, which is only 6 Å under its outermost atoms, moved by their initial-state shifts to the mean of that element's atoms there.", "binding_energy_eV": {"Si 2p3/2": {"r²SCAN": 103.25, "HSE06": 103.36, "PBEsol": 103.39}}, "standard_deviation_of_those_atoms'_levels_in_r²SCAN_eV": {"Si": 0.16}, "electronic_permittivity_in_the_slab's_middle_in_r²SCAN": 11.2, "change_of_the_vacuum_level_from_the_clean_face's_in_r²SCAN_eV": 0.13}, "lines": [{"line": "F 1s", "atom": "F1", "which_is": "F, bonded to Si of the surface", "atoms_like_it_with_itself": 2, "bond_lengths_ang": {"surface Si": [1.61]}, "height_over_the_clean_face's_outermost_heavy_atom_ang": -0.1, "binding_energy_eV": {"r²SCAN": 689.89, "HSE06": 689.81, "PBEsol": 689.81}, "shifts": [{"from": "free XeF2's F bonded to Xe", "eV": {"r²SCAN": -1.46, "HSE06": -1.41, "PBEsol": -1.65}, "initial-state_part_in_r²SCAN_eV": -0.37, "final-state_part_in_r²SCAN_eV": -1.09}], "in_r²SCAN": {"bader_charge_without_and_with_the_hole_e": [-0.86, -0.05], "species'_gain_of_bader_electrons_with_the_hole": 0.2, "correction_for_the_hole's_images_already_included_eV": 2.65}}, {"line": "Xe 3d5/2", "atom": "Xe2", "which_is": "Xe (which has no bond to the surface)", "atoms_like_it_with_itself": 1, "height_over_the_clean_face's_outermost_heavy_atom_ang": 2.3, "binding_energy_eV": {"r²SCAN": 675.13, "HSE06": 675.1, "PBEsol": 675.07}, "shifts": [{"from": "free XeF2's Xe bonded to 2 F", "eV": {"r²SCAN": -4.49, "HSE06": -4.73, "PBEsol": -4.41}, "initial-state_part_in_r²SCAN_eV": -3.44, "final-state_part_in_r²SCAN_eV": -1.05}], "in_r²SCAN": {"bader_charge_without_and_with_the_hole_e": [0.01, 0.97], "species'_gain_of_bader_electrons_with_the_hole": 0.08, "correction_for_the_hole's_images_already_included_eV": 3.35}}, {"line": "Si 2p3/2", "atom": "Si3", "which_is": "surface Si bonded to N and 2 Si, and to F of the species", "atoms_like_it_with_itself": 1, "bond_lengths_ang": {"N": [1.7], "Si": [2.34, 2.34], "species F": [1.63]}, "height_over_the_clean_face's_outermost_heavy_atom_ang": -1.6, "binding_energy_eV": {"r²SCAN": 104.88, "HSE06": 104.96, "PBEsol": 104.82}, "shifts": [{"from": "the substrate's own line", "eV": {"r²SCAN": 1.64, "HSE06": 1.61, "PBEsol": 1.43}, "initial-state_part_in_r²SCAN_eV": 0.85, "final-state_part_in_r²SCAN_eV": 0.79}], "in_r²SCAN": {"bader_charge_without_and_with_the_hole_e": [1.52, 0.79], "correction_for_the_hole's_images_already_included_eV": 2.44}}, {"line": "Si 2p3/2", "atom": "Si4", "which_is": "surface Si bonded to H and 2 Si, and to F of the species", "atoms_like_it_with_itself": 1, "bond_lengths_ang": {"H": [1.5], "Si": [2.35, 2.35], "species F": [1.61]}, "height_over_the_clean_face's_outermost_heavy_atom_ang": -1.6, "binding_energy_eV": {"r²SCAN": 104.69, "HSE06": 104.79, "PBEsol": 104.64}, "shifts": [{"from": "the substrate's own line", "eV": {"r²SCAN": 1.44, "HSE06": 1.43, "PBEsol": 1.26}, "initial-state_part_in_r²SCAN_eV": 0.81, "final-state_part_in_r²SCAN_eV": 0.63}], "in_r²SCAN": {"bader_charge_without_and_with_the_hole_e": [1.31, 0.51], "correction_for_the_hole's_images_already_included_eV": 2.41}}], "agreement_of_the_functionals": {"shifts_whose_sign_they_agree_on": 4, "shifts_whose_sign_they_disagree_on": 0, "their_mean_span": "0.24 eV, or 11% of the shifts' mean size"}, "clean_face's_top_atoms'_binding_energies_in_r²SCAN_eV": ["Si bonded to N and 3 Si, 1.7 Å deep: 103.94", "Si bonded to H and 3 Si, 1.7 Å deep: 103.53", "Si bonded to 4 Si, 2.9 Å deep: 103.11"], "structure": {"about": "In Å, with z along the outward normal. The atoms with lines are numbered, and the rest of the species and the slab's nearest atoms follow.", "cell_ang": [[10.872, 0.0, 0.0], [0.0, 10.872, 0.0], [0.0, 0.0, 23.0]], "atoms": ["F1 0.00 0.00 0.00", "Xe2 -2.54 0.31 2.36", "Si3 -2.74 2.75 -1.56", "Si4 0.21 -0.22 -1.58", "F -1.72 1.77 -0.76", "H 1.27 -1.28 -1.59", "N -3.69 3.65 -0.47", "Si -1.36 4.14 -2.83", "Si -4.14 1.36 -2.82", "Si -1.49 -1.28 -2.81", "Si 1.26 1.48 -2.81", "H -4.60 3.37 -0.16", "H -3.43 4.56 -0.12", "H 2.24 -1.96 0.24", "H -5.06 0.40 0.65", "Si -0.09 -2.69 -4.10", "Si 2.68 0.08 -4.11"]}, "run_times": ["the ground state of a slab in VASP, in PBEsol and then r²SCAN, with its answer to a field (91 atoms): 452 s on 16 vCPUs (AMD EPYC).", "the ground state of a slab in VASP, in PBEsol and then r²SCAN and then HSE06 (91 atoms): 622 s on 16 vCPUs (Intel Xeon).", "a core hole of a slab in VASP, in PBEsol and then r²SCAN, 4 runs (91 atoms): 215 to 346 s each on 16 vCPUs (AMD EPYC).", "a core hole of a slab in VASP, in PBEsol and then r²SCAN and then HSE06, 4 runs (91 atoms): 309 to 376 s each on 16 vCPUs (AMD EPYC, Intel Xeon)."]}